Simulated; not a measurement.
{"material": "amorphous SiO₂/largely crystalline HfO₂ with an oxide layer of 50% Gd and 50% Ta", "family": "dipole layers between amorphous silica and largely crystalline hafnia", "design": {"dopant": "Gd", "codopant": "Ta", "share": 50}, "added_cations_1e14_per_cm2": {"Gd": 3.63, "Ta": 3.63}, "method": "Learned potentials made this structure. NEP89 quenched the two films, and PET-MAD relaxed them, and then, with every mass set to 25 u, melted the middle of the stack at 5000 K, held it at 3200 K for 4.5 ps, cooled it to 1400 K in 9 ps and then to 100 K, and relaxed it. r²SCAN in VASP at 420 eV (PAW, Γ point, dipole correction) then relaxed it for up to 12 steps, towards 0.12 eV/Å. Atoms tagged 0 stayed where the potentials put them, and those tagged 2 moved as one body. A threshold shift is the vacuum step of a blank, which is the same stack with a layer of HfO₂, less this stack's. The learned potential is poor for open 4f shells, so it melted Y in place of Gd, and only the DFT relaxation tells the two apart. There Gd is trivalent, with its 4f electrons held in the core, so their levels are left out of the gap. Our DFT code has no PAW file of Eu, Gd or Yb with 4f in the core, so VASP calculated these cells. The undoped ones are our DFT code's.", "check_against_measurements": "This method missed its check: for six elements, differences between mean shifts were 0.32 V off, where 0.25 was allowed and predicting no change gives 0.44. That supports a large change's direction, and not its size. The other quantities are unchecked. Measured with Gd alone, in other stacks: about −0.35 V from a cap of unknown dose, though +0.11 V without the gate's silicon overlayer (Caraveo-Frescas et al., Applied Physics Letters, 2012).", "limits": "There is no silicon channel, gate metal or fixed charge, and the layer was put at the interface by hand. The potentials have no explicit long-range electrostatics. PET-MAD's energies favour large dipoles more than r²SCAN's do, so it probably exaggerates differences between layers. The slab's free faces can set its gap. The melt's height is fixed by an assumed volume for each oxide, which the added thickness mostly repeats.", "note": "This is one small glass. Its step scatters from glass to glass by 0.6 to 1.2 V, depending on the layer, so only the mean of many is a prediction. A state's shares are of its weight inside VASP's PAW spheres, and another division would give other shares.", "zero_of_the_shifts": "The blank only adds HfO₂ to HfO₂, which should shift nothing, yet its vacuum step lies 0.26 ± 0.05 V from that of the stack with no layer, for an unknown cause. So the zero of these shifts is unsure by about that much, and those from the blank were mostly more negative than the measured ones. This layer's mean shift is negative from the blank and positive from the stack with no layer, so the calculation doesn't show which way it moves a threshold.", "threshold_shift_of_all_cells_V": {"mean": -0.164, "standard_error": 0.07, "cells": 128, "mean_from_the_stack_with_no_layer": 0.1}, "r2SCAN": {"vacuum_step_hafnia_less_silica_eV": -1.498, "slab_gap_eV": 4.032, "highest_filled_state_shares": {"Si": 0.0, "O": 0.95, "Hf": 0.05, "Ta": 0.0, "Gd": 0.0}, "lowest_empty_state_shares": {"Si": 0.0, "O": 0.12, "Hf": 0.05, "Ta": 0.79, "Gd": 0.04}, "threshold_shift_V": 0.093, "largest_force_left_eV_per_angstrom": 0.127, "dopants": {"Gd": {"effective_coordination_number": 5.51, "oxygen_bond_angstrom": 2.292, "share_of_its_oxygens_on_Si": 0.16, "share_of_its_oxygens_on_Hf": 0.63}, "Ta": {"effective_coordination_number": 4.62, "oxygen_bond_angstrom": 1.917, "share_of_its_oxygens_on_Si": 0.17, "share_of_its_oxygens_on_Hf": 0.5}}, "Si_O_Si_bridges": 45, "oxygens_on_one_Si": 6, "O_O_bonds": 0}, "structure_from_the_learned_potentials": {"cell_angstrom": [10.5, 10.5, 30.0], "elements": "Si O Si O O Si Si O Si O O O O Si O Si O O O O Si O Si O O Si Si Si O O O O Si O O Si O O O Si O O O Si O Si O O O O O O O Si Si O O O O O O O Si Si Si O Si O O Si O O O Hf O O O Hf Hf O Hf O O O O O O O O O O Hf O O O Hf O O O Hf O O O O O Hf O O O Hf O Hf O Hf Hf O Hf O O O O O Hf Hf O Hf Hf O O O Hf O Hf Hf O O Hf O O O Hf O Hf Hf O O Ta Ta O Ta O O O O Ta Gd O O O Gd O O Gd O Gd O O O", "tags": "000011000110111111111010000111101010110101001101010011001110000000001100122111212212122122211111112122112221221221221211122211112212211221222111111111111111111111111111", "positions_angstrom": [[4.75, 7.036, 8.826], [2.42, 5.132, 6.08], [0.911, 1.338, 6.345], [9.968, 1.146, 5.576], [0.126, 2.157, 12.112], [7.373, 5.676, 9.471], [4.015, 5.354, 6.458], [6.361, 6.863, 9.036], [9.177, 10.267, 6.009], [10.346, 8.254, 10.1], [4.364, 0.275, 14.053], [8.077, 5.046, 8.179], [3.521, 4.191, 13.12], [3.385, 0.69, 10.695], [6.506, 4.407, 9.936], [0.304, 8.401, 11.678], [2.984, 4.237, 10.567], [9.79, 7.489, 12.52], [4.384, 0.847, 9.421], [2.272, 8.692, 9.386], [1.651, 4.597, 9.635], [4.184, 5.686, 8.067], [3.044, 8.372, 10.778], [8.884, 2.545, 8.291], [4.571, 6.675, 5.67], [6.017, 2.934, 6.433], [1.333, 4.062, 6.674], [4.556, 1.552, 14.936], [10.304, 1.295, 16.03], [6.778, 1.597, 10.086], [3.716, 9.727, 11.336], [9.097, 10.41, 7.649], [9.912, 3.528, 11.567], [2.568, 8.235, 5.689], [3.518, 1.897, 11.755], [8.727, 3.839, 7.318], [0.222, 9.966, 12.114], [3.188, 2.407, 15.246], [7.56, 3.459, 6.228], [8.907, 6.154, 12.168], [10.188, 4.301, 6.68], [8.31, 3.19, 11.409], [1.618, 2.688, 5.839], [0.97, 7.788, 9.042], [1.354, 6.197, 9.346], [0.378, 0.812, 11.219], [4.386, 8.223, 7.766], [1.782, 0.762, 10.411], [6.209, 0.022, 7.685], [9.714, 0.79, 10.084], [0.701, 8.116, 7.507], [10.209, 9.089, 5.489], [0.295, 3.918, 10.245], [3.89, 3.463, 11.72], [6.171, 10.5, 6.055], [0.667, 1.459, 7.945], [8.444, 6.153, 10.586], [5.541, 3.302, 11.816], [4.151, 7.271, 10.326], [5.818, 1.536, 5.594], [7.659, 10.104, 5.479], [1.819, 3.884, 8.195], [4.148, 8.184, 6.143], [5.887, 1.155, 8.794], [1.2, 8.951, 6.203], [4.926, 4.071, 6.04], [9.696, 1.158, 8.535], [5.078, 9.391, 5.554], [9.938, 4.889, 12.437], [6.812, 3.087, 10.798], [1.77, 10.483, 6.215], [5.759, 2.565, 8.004], [9.565, 7.745, 20.274], [4.3, 2.442, 24.097], [0.3, 9.446, 22.508], [6.78, 4.221, 20.852], [4.211, 0.678, 20.656], [5.564, 9.573, 20.388], [6.966, 7.692, 22.994], [5.056, 0.851, 16.406], [4.303, 5.941, 24.096], [3.157, 0.693, 24.518], [3.86, 9.109, 19.272], [5.599, 7.691, 24.466], [8.68, 8.995, 16.849], [0.302, 5.944, 22.508], [5.551, 9.445, 22.51], [5.508, 8.59, 16.238], [0.348, 4.192, 24.463], [8.076, 2.442, 22.705], [8.079, 5.943, 22.703], [2.83, 4.144, 19.093], [6.281, 7.704, 20.857], [6.723, 0.711, 20.946], [4.24, 4.102, 20.488], [5.478, 5.853, 20.433], [6.581, 9.758, 18.694], [1.441, 0.795, 20.868], [8.407, 4.193, 24.516], [0.083, 5.956, 20.296], [5.548, 2.444, 22.51], [3.159, 7.694, 24.518], [1.652, 2.424, 18.84], [0.568, 7.881, 17.318], [0.297, 2.442, 22.506], [9.552, 2.442, 24.093], [3.156, 4.193, 24.521], [2.424, 0.007, 17.185], [5.598, 4.192, 24.466], [9.555, 9.442, 24.096], [9.749, 0.588, 19.499], [9.552, 5.942, 24.093], [0.35, 0.694, 24.465], [6.816, 9.93, 16.856], [1.715, 4.193, 22.992], [2.829, 9.444, 22.706], [2.802, 0.581, 19.188], [5.551, 5.942, 22.509], [1.601, 7.507, 20.811], [7.436, 6.542, 16.218], [1.506, 4.15, 20.775], [8.409, 0.695, 24.521], [4.302, 9.443, 24.095], [6.965, 0.693, 22.995], [3.067, 7.393, 16.857], [10.417, 9.487, 20.515], [7.937, 4.268, 19.006], [6.721, 2.563, 18.918], [2.826, 2.444, 22.708], [2.83, 5.942, 22.706], [5.434, 2.322, 20.454], [5.599, 0.694, 24.468], [1.715, 0.692, 22.991], [2.424, 7.679, 18.909], [9.235, 5.913, 18.399], [8.077, 9.443, 22.712], [1.717, 7.693, 22.992], [1.316, 9.468, 19.138], [8.408, 7.69, 24.52], [0.35, 7.694, 24.464], [6.965, 4.193, 22.992], [7.246, 3.947, 16.927], [5.629, 2.708, 17.231], [0.137, 2.441, 20.162], [8.974, 3.589, 14.936], [6.549, 5.764, 18.764], [1.446, 6.992, 15.793], [8.996, 2.516, 16.408], [7.633, 6.042, 13.097], [9.046, 7.068, 16.92], [9.499, 3.053, 18.197], [1.868, 7.879, 11.801], [4.172, 4.273, 17.139], [1.824, 8.359, 14.696], [3.663, 4.276, 14.997], [7.166, 4.79, 14.694], [5.548, 2.903, 14.943], [2.106, 5.251, 15.336], [1.488, 5.742, 18.76], [0.219, 10.187, 17.315], [9.463, 4.208, 20.432], [3.982, 6.33, 19.155], [5.251, 6.487, 17.078], [4.173, 2.219, 18.698], [3.574, 9.469, 15.664], [5.044, 5.571, 15.054], [7.514, 1.323, 16.471], [10.085, 6.43, 15.5]]}, "structure_after_r2SCAN": {"cell_angstrom": [10.5, 10.5, 30.0], "elements": "Si O Si O O Si Si O Si O O O O Si O Si O O O O Si O Si O O Si Si Si O O O O Si O O Si O O O Si O O O Si O Si O O O O O O O Si Si O O O O O O O Si Si Si O Si O O Si O O O Hf O O O Hf Hf O Hf O O O O O O O O O O Hf O O O Hf O O O Hf O O O O O Hf O O O Hf O Hf O Hf Hf O Hf O O O O O Hf Hf O Hf Hf O O O Hf O Hf Hf O O Hf O O O Hf O Hf Hf O O Ta Ta O Ta O O O O Ta Gd O O O Gd O O Gd O Gd O O O", "tags": "000011000110111111111010000111101010110101001101010011001110000000001100122111212212122122211111112122112221221221221211122211112212211221222111111111111111111111111111", "positions_angstrom": [[4.75, 7.036, 8.826], [2.42, 5.132, 6.08], [0.911, 1.338, 6.345], [9.968, 1.146, 5.576], [0.098, 2.141, 12.118], [7.356, 5.659, 9.478], [4.015, 5.354, 6.458], [6.361, 6.863, 9.036], [9.177, 10.267, 6.009], [10.334, 8.221, 10.105], [3.894, 0.048, 14.216], [8.077, 5.046, 8.179], [3.339, 4.056, 13.193], [3.396, 0.669, 10.679], [6.471, 4.391, 9.922], [0.267, 8.363, 11.69], [2.96, 4.221, 10.601], [9.748, 7.448, 12.528], [4.37, 0.817, 9.387], [2.257, 8.706, 9.401], [1.642, 4.593, 9.645], [4.184, 5.686, 8.067], [3.031, 8.359, 10.787], [8.884, 2.545, 8.291], [4.571, 6.675, 5.67], [6.017, 2.934, 6.433], [1.333, 4.062, 6.674], [4.083, 1.34, 15.086], [9.714, 1.069, 16.23], [6.705, 1.618, 10.131], [3.723, 9.71, 11.326], [9.097, 10.41, 7.649], [9.883, 3.517, 11.585], [2.568, 8.235, 5.689], [3.608, 1.862, 11.737], [8.727, 3.839, 7.318], [0.193, 9.934, 12.116], [2.699, 2.215, 15.281], [7.56, 3.459, 6.228], [8.838, 6.108, 12.248], [10.188, 4.301, 6.68], [8.281, 3.184, 11.409], [1.618, 2.688, 5.839], [0.97, 7.788, 9.042], [1.368, 6.197, 9.347], [0.364, 0.791, 11.235], [4.386, 8.223, 7.766], [1.784, 0.767, 10.451], [6.209, 0.022, 7.685], [9.717, 0.781, 10.082], [0.701, 8.116, 7.507], [10.209, 9.089, 5.489], [0.277, 3.942, 10.275], [3.851, 3.454, 11.773], [6.171, 10.5, 6.055], [0.667, 1.459, 7.945], [8.37, 6.104, 10.662], [5.52, 3.412, 11.898], [4.133, 7.257, 10.323], [5.818, 1.536, 5.594], [7.659, 10.104, 5.479], [1.819, 3.884, 8.195], [4.148, 8.184, 6.143], [5.887, 1.155, 8.794], [1.2, 8.951, 6.203], [4.926, 4.071, 6.04], [9.696, 1.158, 8.535], [5.078, 9.391, 5.554], [9.88, 4.847, 12.505], [6.765, 3.108, 10.842], [1.77, 10.483, 6.215], [5.759, 2.565, 8.004], [9.097, 7.504, 20.484], [3.783, 2.19, 24.329], [-0.217, 9.194, 22.741], [6.287, 3.974, 21.095], [3.714, 0.435, 20.87], [5.049, 9.324, 20.625], [6.449, 7.44, 23.226], [4.514, 0.654, 16.587], [3.786, 5.689, 24.328], [2.64, 0.441, 24.751], [3.352, 8.83, 19.547], [5.082, 7.439, 24.699], [8.13, 8.768, 17.181], [-0.215, 5.692, 22.741], [5.034, 9.193, 22.743], [4.988, 8.38, 16.454], [-0.17, 3.94, 24.696], [7.559, 2.19, 22.938], [7.562, 5.691, 22.936], [2.338, 3.901, 19.353], [5.762, 7.452, 21.082], [6.208, 0.463, 21.185], [3.755, 3.842, 20.718], [4.982, 5.594, 20.667], [5.956, 9.611, 18.892], [0.949, 0.539, 21.115], [7.89, 3.941, 24.749], [-0.416, 5.7, 20.541], [5.031, 2.192, 22.742], [2.642, 7.442, 24.75], [1.16, 2.176, 19.102], [0.043, 7.632, 17.553], [-0.22, 2.19, 22.738], [9.035, 2.19, 24.326], [2.639, 3.941, 24.754], [1.926, -0.195, 17.435], [5.081, 3.94, 24.698], [9.038, 9.19, 24.329], [9.279, 0.342, 19.758], [9.034, 5.69, 24.326], [-0.167, 0.442, 24.698], [6.292, 9.709, 17.067], [1.198, 3.941, 23.225], [2.312, 9.192, 22.939], [2.308, 0.342, 19.423], [5.034, 5.69, 22.741], [1.09, 7.269, 21.056], [6.977, 6.353, 16.444], [1.02, 3.902, 21.019], [7.892, 0.443, 24.753], [3.785, 9.191, 24.328], [6.448, 0.441, 23.228], [2.536, 7.17, 17.107], [9.966, 9.229, 20.75], [7.443, 4.008, 19.246], [6.205, 2.349, 19.138], [2.309, 2.192, 22.94], [2.312, 5.69, 22.939], [4.942, 2.067, 20.676], [5.082, 0.442, 24.7], [1.198, 0.44, 23.224], [1.931, 7.425, 19.153], [8.726, 5.652, 18.679], [7.56, 9.191, 22.945], [1.2, 7.441, 23.225], [0.849, 9.219, 19.366], [7.891, 7.438, 24.752], [-0.168, 7.442, 24.697], [6.447, 3.941, 23.225], [6.768, 3.721, 17.143], [5.139, 2.484, 17.432], [-0.351, 2.189, 20.412], [8.483, 3.37, 15.105], [6.045, 5.49, 19.009], [0.948, 6.736, 15.997], [8.428, 2.325, 16.614], [7.587, 6.004, 13.22], [8.58, 6.845, 17.224], [8.98, 2.799, 18.42], [1.847, 7.864, 11.809], [3.689, 4.025, 17.285], [1.266, 8.127, 14.905], [3.274, 4.065, 15.096], [6.839, 4.753, 14.774], [5.078, 2.684, 15.133], [1.712, 5.079, 15.397], [0.981, 5.49, 19.017], [-0.318, 9.982, 17.558], [8.98, 3.944, 20.666], [3.462, 6.048, 19.41], [4.769, 6.245, 17.291], [3.683, 1.988, 18.917], [3.044, 9.272, 15.857], [4.666, 5.36, 15.236], [6.95, 1.107, 16.707], [9.582, 6.157, 15.774]]}, "run_times": ["melt and quench of 2 cells with the learned potential PET-MAD, 64 runs (168 atoms): 2,312 to 5,656 s each on 4 vCPUs (AMD EPYC, Intel Xeon).", "r²SCAN relaxation in VASP, 128 runs (168 atoms): 1,260 to 5,704 s each on 16 vCPUs (AMD EPYC, Intel Xeon).", "HSE06 single point in VASP, 4 runs (168 atoms): 2,047 to 4,325 s each on 16 vCPUs (AMD EPYC)."]}